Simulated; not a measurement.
{"formula": "Ag5Zn5Ga2", "space_group": "C2/m", "property": "relaxed structure and formation energy", "method": {"name": "r²SCAN", "program": "dft", "known_error": "On alloys and other crystals with few anions or none in our tests, it missed measured formation enthalpies by 0.05 eV per atom and volumes by 1.5% on average. Its competing phases and elements may have used any of our builds. Put on one zero, their energies agreed within 0.13 meV per atom in nine of ten, but about one magnetic run in fifty ended in another state."}, "notes": ["A learned potential took the relaxation's first steps, and DFT finished it. No distortion of lower symmetry was looked for, except any that an order of spins or orbitals brings, so the crystal may be unstable against one.", "The hull is built from a list of measured and predicted phases of these elements, in the same method. Most of those were relaxed by a learned potential and then loosely by DFT, which in a few left the potential's cell as it was.", "In our tests the cohesive energies of 22 transition metals missed by 0.4 eV per atom on average, and a compound carries its elements' errors in proportion.", "The states at the Fermi level are averaged over about 0.1 eV.", "A label such as Ag1 counts that element's sites, in the structure's order.", "The formation energy is relative to fcc Ag, hcp Zn and α-Ga.", "Our list of phases has no other structure of this formula, so none was compared."], "structure": {"cell": {"a": 12.135, "b": 3.924, "c": 8.924, "beta": 117.39}, "sites": [["Ag", "2a", 0, 0, 0], ["Ag", "4i", 0.158, 0, 0.4896], ["Ag", "4i", 0.2565, 0, 0.2442], ["Zn", "2d", 0, 0.5, 0.5], ["Zn", "4i", 0.3355, 0, -0.0009], ["Zn", "4i", 0.4128, 0, 0.7502], ["Ga", "4i", 0.085, 0, 0.7599]], "relaxed_in": "r²SCAN", "before_relaxation": {"source": "a calculated one from the Alexandria database", "space_group": "C2/m", "cell": {"a": 12.311, "b": 3.967, "c": 8.938, "beta": 114.85}, "sites": [["Ag", "2a", 0, 0, 0], ["Ag", "4i", 0.1593, 0, 0.4946], ["Ag", "4i", 0.2532, 0, 0.2407], ["Zn", "2d", 0, 0.5, 0.5], ["Zn", "4i", 0.3359, 0, 0.0003], ["Zn", "4i", 0.4099, 0, 0.7464], ["Ga", "4i", 0.083, 0, 0.7557]]}}, "values": {"formation_energy_eV_per_atom": 0.013, "energy_above_hull_meV_per_atom": 55, "cohesive_energy_eV_per_atom": 2.27, "band_gap_eV": 0.0, "states_at_fermi_level_per_eV_per_atom": 0.24, "unenhanced_sommerfeld_coefficient_mJ_per_K2_per_mol_of_atoms": 0.55, "density_g_per_cm3": 8.85, "volume_Å3_per_atom": 15.72, "magnetic_order": "none", "dimensions_of_bonding": 3, "is_polar": false, "nearest_neighbours_Å": {"Ag–Zn": 2.73, "Zn–Ga": 2.74, "Ag–Ga": 2.76}, "neighbours": {"Ag1": "2 Ga at 2.77 Å, 8 Zn (4 at 2.79 and 4 at 2.80 Å) and 2 Ag at 2.86 Å [cuboctahedron]", "Ag2": "5 Zn (2 at 2.73, 2 at 2.77 and 1 at 2.89 Å), 2 Ga at 2.76 and 2.93 Å and 5 Ag (2 at 2.88, 2 at 2.91 and 1 at 2.94 Å) [cuboctahedron]", "Ag3": "6 Zn at 2.75 to 2.86 Å, 2 Ga at 2.76 Å and 4 Ag (1 at 2.86, 2 at 2.88 and 1 at 2.94 Å) [cuboctahedron]", "Zn1": "6 Ag (4 at 2.77 and 2 at 2.78 Å), 4 Ga at 2.84 Å and 2 Zn at 2.88 Å [cuboctahedron]", "Zn2": "3 Ga (2 at 2.74 and 1 at 2.80 Å), 5 Ag (2 at 2.75, 1 at 2.76 and 2 at 2.80 Å) and 4 Zn (1 at 2.78, 1 at 2.84 and 2 at 2.86 Å) [cuboctahedron]", "Zn3": "7 Ag at 2.73 to 2.89 Å, 3 Zn (1 at 2.78, 1 at 2.84 and 1 at 2.88 Å) and 2 Ga at 2.84 Å [cuboctahedron]", "Ga": "7 Zn (2 at 2.74, 1 at 2.80 and 4 at 2.84 Å) and 5 Ag (3 at 2.76, 1 at 2.77 and 1 at 2.93 Å) [cuboctahedron]"}, "shortest_distances_of_other_pairs_Å": {"Ga–Ga": 3.92}, "lowest_mixture_of_other_formulas": [{"formula": "Ag6Zn7", "space_group": "R-3m", "share_of_atoms": 0.739, "formation_energy_eV_per_atom": -0.052, "structure_is_from": "Alexandria"}, {"formula": "Ga", "share_of_atoms": 0.148}, {"formula": "Ag4ZnGa", "space_group": "Pnma", "share_of_atoms": 0.114, "formation_energy_eV_per_atom": -0.036, "structure_is_from": "Alexandria"}], "energy_above_that_mixture_meV_per_atom": 55}, "notes_on_the_results": {"notes": ["No lower state came from starting with parallel spins."]}, "run_times": {"relaxation_and_ground_state": ["The learned potential PET-MAD, first guess at the structure, which DFT may not use (12 atoms): 14 s on 4 vCPUs (AMD EPYC).", "r²SCAN single point, 2 runs (12 atoms): 12 s (200 k-points, light settings) and 15 s (54 k-points, spin-polarised) on 4 vCPUs (AMD EPYC).", "r²SCAN single point, 3 runs (12 atoms): from 11 s (200 k-points, spin-polarised, light settings) to 16 s (525 k-points) on 16 vCPUs, summing to 40 s.", "r²SCAN relaxation, 2 runs (12 atoms): 22 s (240 k-points, 8 steps) and 32 s (525 k-points, 5 steps) on 16 vCPUs (AMD EPYC).", "r²SCAN single point with band energies (12 atoms, 240 k-points, bands at 314 k-points): 24 s on 16 vCPUs (AMD EPYC).", "Together these used 34 vCPU-minutes."]}}